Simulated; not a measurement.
{"title": "SiCl₂(g) + H* → SiHCl₂*, at a surface Ge atom on H-covered Ge(111)", "sort": "insertion in a surface bond", "process": "epitaxy on Ge from the vapour, or its doping, pretreatment or contamination", "equation": "SiCl₂(g) + H* → SiHCl₂*", "surface": "H-covered Ge(111): unreconstructed. Each dangling bond bears H. The site is a surface Ge atom. In the equation, * marks a group on the surface.", "molecules": ["dichlorosilylene"], "series": [{"series": "insertion in a surface bond, as the crystal changes (reaction: SiCl₂(g) + H* → SiHCl₂*; face: (111); cover of the other sites: H)", "what_changes": "the crystal", "here": "Ge, at a surface Ge atom"}, {"series": "insertion in a surface bond, as the face changes (reaction: SiCl₂(g) + H* → SiHCl₂*; crystal: Ge; cover of the other sites: H; at a surface Ge atom)", "what_changes": "the face", "here": "(111)"}, {"series": "insertion in a surface bond, as the reaction changes (crystal: Ge; face: (111); cover of the other sites: H; at a surface Ge atom)", "what_changes": "the reaction", "here": "SiCl₂(g) + H* → SiHCl₂*"}], "method": {"slab": "The slab has 8 atomic layers, and was built at the bulk's r²SCAN+rVV10 lattice constants. Its lowest two layers are held, as is the underside's ending of H. The top's reconstruction and cover were chosen, and weren't tested against others. For this record DFT relaxed all but the 27 held atoms of the slab's 90 (Ge₇₂H₁₈), in a periodic cell of 12.00 by 12.00 Å at 120° (1.25 nm²) that is 27.5 Å high.", "dft": "Plane-wave PAW DFT in our DFT code, with a cutoff of 510 eV (around which the plane waves fade out), a 2×2 mesh of k-points shifted from Γ by 0.5 and 0.5 of a step, Gaussian smearing of 0.02 eV and a dipole correction. Each gas is one molecule in a box, at the same cutoff. Structures were converged on r²SCAN+rVV10's own forces, to 0.03 eV/Å unless a doubt says otherwise, by our optimiser, in which a learned potential only chooses the next point. Each energy is then a single point with a search for lower electronic states, magnetic ones included. The values in HSE06-D3(BJ), rev-vdW-DF2, RPBE and ωB97M-V are such single points on r²SCAN+rVV10's structures, and not those methods' own minima or saddles. RPBE has no dispersion term, so can put a state that dispersion binds, as it does a large adsorbed molecule, far too high.", "search": "Paths were searched with the potential PET-MAD (PET-MAD-S 1.6, learned from r²SCAN without spin), with D3(BJ) added. From 1 choice of reacting atoms it relaxed 104 poses with the bonds half made, tried to climb from 12 of them to saddles, and drove the bonds from 10 other starts, and found 20 paths, repeats included. 3 of the lowest paths were then tried in DFT. The record gives one that runs downhill from the gas if there is one, and otherwise the lowest, preferring those without side reactions. Each saddle has a negative curvature in DFT, and was followed down on both sides. A lower path, or another reaction altogether, may exist. Any barrier between the gas and the path's start wasn't searched for in DFT.", "clusters": "A value “on a cluster” is the slab's in ωB97M-V, plus the named method's less ωB97M-V's on H10Cl2Ge4Si, which is cut from each structure around the reacting atoms, with H on its 9 cut bonds. A gas is its own cluster. Those runs are our DFT code's, all-electron and scalar-relativistic, with the functionals in x2c-TZVPPall with added diffuse functions, and with no counterpoise correction. CCSD(T) is on restricted Hartree–Fock orbitals, with a frozen core and frozen natural orbitals, in x2c-TZVPPall, and MP2 adds the step to x2c-QZVPPall with diffuse functions, without extrapolating. Whatever the cluster leaves out, such as most of a molecule's binding by dispersion, stays the hybrid's. As a test of the cut, the change from r²SCAN+rVV10 to ωB97M-V in the barrier differs by 0.03 eV between cluster and slab, or 7% of that value.", "zero_point_terms": "They are harmonic, from the vibrations of 8 atoms at and around the reacting bonds, with all the others held. Each is for r²SCAN+rVV10's own states, and needn't suit a method whose value is between others.", "warnings": "The optimiser's points go through the program's interface for dynamics, which can warn of a trajectory's energy whenever the search jumps to an unrelated structure. A real change of electronic state at a given structure shows against its single point, and is then listed as a doubt."}, "known_errors": ["This sort of step hasn't been checked against measurements. Where 17 of our saddles' energies from the gas were set against experiments, mostly for small molecules on silicon and metals, r²SCAN+rVV10 was off by 0.38 eV on average (70% of their mean size), and too low in 16. On the same structures the error was 0.30 eV (55%) in rev-vdW-DF2, 0.28 eV (51%) in RPBE.", "In 94 random steps of this kind, a second search with two to four times the tries found a path more than 0.1 eV lower, or one with no barrier, in 6, where barriers averaged 1.0 eV. Six slower ones hadn't ended, and neither search can find a mechanism that wasn't among its routes.", "On our structures, mostly of non-metals, VASP's single points repeated 133 of r²SCAN+rVV10's barriers to 0.008 eV on average (1% of their mean size), and 159 reaction energies to 0.012 eV (1%). A finer k-mesh moved such values by under 0.01 eV on average (under 1%), and by 0.17 eV at most.", "Energies are electronic ones, extrapolated to no smearing, with no zero-point, thermal or entropy terms and no spin–orbit coupling. They hold for this slab and coverage, and the slab's size wasn't varied for this case."], "reacting_bonds": {"site_and_mechanism": "the Si atom enters the Ge–H bond", "bonds_to_form": ["Si91–Ge5", "Si91–H89"], "bonds_to_break": ["Ge5–H89"]}, "outcome": "One saddle was found on the path.", "values": [{"quantity": "barrier", "definition": "The energy of the saddle less that of the path's start.", "eV": {"r²SCAN+rVV10": 0.48, "CCSD(T) on a cluster": 0.59, "HSE06-D3(BJ)": 0.51, "rev-vdW-DF2": 0.56, "RPBE": 0.61, "ωB97M-V": 0.64}, "agreement": "The slab's 4 methods with dispersion span 0.16 eV, or 33% of r²SCAN+rVV10's value.", "zero_point_term_to_add_eV": {"r²SCAN+rVV10": 0.0}}, {"quantity": "saddle's energy from the gas", "definition": "The energy of the saddle less that of the reactants apart. It's negative where the saddle lies below the gas's level.", "eV": {"r²SCAN+rVV10": -0.05, "CCSD(T) on a cluster": 0.27, "HSE06-D3(BJ)": -0.16, "rev-vdW-DF2": 0.08, "RPBE": 0.63, "ωB97M-V": 0.32}, "agreement": "The slab's 4 methods with dispersion disagree on the sign, and span 0.48 eV. RPBE, without dispersion, has the opposite sign to r²SCAN+rVV10. CCSD(T) on a cluster has the opposite sign to r²SCAN+rVV10.", "zero_point_term_to_add_eV": {"r²SCAN+rVV10": 0.0}}, {"quantity": "reverse barrier", "definition": "The energy of the saddle less that of the path's end.", "eV": {"r²SCAN+rVV10": 2.06, "CCSD(T) on a cluster": 2.29, "HSE06-D3(BJ)": 2.09, "rev-vdW-DF2": 1.87, "RPBE": 1.88, "ωB97M-V": 2.21}, "agreement": "The slab's 4 methods with dispersion span 0.34 eV, or 17% of r²SCAN+rVV10's value.", "zero_point_term_to_add_eV": {"r²SCAN+rVV10": -0.08}}, {"quantity": "adsorption energy", "definition": "The energy of the path's start less that of the reactants apart. It's negative where the gas binds, before it reacts. Only places near the reacting sites were searched.", "eV": {"r²SCAN+rVV10": -0.52, "CCSD(T) on a cluster": -0.33, "HSE06-D3(BJ)": -0.67, "rev-vdW-DF2": -0.48, "RPBE": 0.02, "ωB97M-V": -0.32}, "agreement": "The slab's 4 methods with dispersion agree on the sign, and span 0.35 eV, or 67% of r²SCAN+rVV10's value.", "zero_point_term_to_add_eV": {"r²SCAN+rVV10": 0.0}}, {"quantity": "reaction energy", "definition": "The energy of the path's end less that of the reactants apart. It's negative where the step releases energy. The product is the minimum in which this path ends, and may not be the lowest.", "eV": {"r²SCAN+rVV10": -2.11, "CCSD(T) on a cluster": -2.02, "HSE06-D3(BJ)": -2.25, "rev-vdW-DF2": -1.8, "RPBE": -1.25, "ωB97M-V": -1.9}, "agreement": "The slab's 4 methods with dispersion agree on the sign, and span 0.45 eV, or 21% of r²SCAN+rVV10's value. RPBE, without dispersion, has the same sign as r²SCAN+rVV10.", "zero_point_term_to_add_eV": {"r²SCAN+rVV10": 0.08}}], "rate_constants": {"about": "log₁₀ of rates in s⁻¹ over one saddle at one site, by harmonic transition-state theory. Each takes its method's energies, and r²SCAN+rVV10's quantum vibrations of the atoms that the zero-point terms cover, with those under 50 cm⁻¹ raised to that. The spread is that of the methods with dispersion. It isn't the whole error, since tunnelling, other paths, anharmonic motion and the other atoms' entropy are left out. None is given where a barrier is too low for the theory, or from a molecule that the method binds by under 3kT. They haven't been checked against measurements, and aren't rates of growth or etching.", "tables": [{"of": "From the gas over the saddle. It's for a free site and an ideal gas at 1 Torr, and holds while adsorbed molecules mostly desorb again. None is given where they would mostly fill the site.", "rates": [{"celsius": 300, "log10_per_second": {"r²SCAN+rVV10": 1.3, "CCSD(T) on a cluster": -1.5, "HSE06-D3(BJ)": 2.3, "rev-vdW-DF2": 0.2, "RPBE": -4.7, "ωB97M-V": -1.9}, "spread_in_decades": 4.2}, {"celsius": 400, "log10_per_second": {"r²SCAN+rVV10": 1.3, "CCSD(T) on a cluster": -1.0, "HSE06-D3(BJ)": 2.2, "rev-vdW-DF2": 0.4, "RPBE": -3.7, "ωB97M-V": -1.4}, "spread_in_decades": 3.6}, {"celsius": 500, "log10_per_second": {"r²SCAN+rVV10": 1.4, "CCSD(T) on a cluster": -0.7, "HSE06-D3(BJ)": 2.1, "rev-vdW-DF2": 0.6, "RPBE": -3.0, "ωB97M-V": -1.0}, "spread_in_decades": 3.1}]}, {"of": "From the path's start over the saddle. The molecule can desorb instead, so this doesn't rank gases by how readily they react.", "rates": [{"celsius": 300, "log10_per_second": {"r²SCAN+rVV10": 8.1, "CCSD(T) on a cluster": 7.1, "HSE06-D3(BJ)": 7.8, "rev-vdW-DF2": 7.4, "RPBE": null, "ωB97M-V": 6.7}, "spread_in_decades": 1.4}, {"celsius": 400, "log10_per_second": {"r²SCAN+rVV10": 8.7, "CCSD(T) on a cluster": 7.8, "HSE06-D3(BJ)": 8.5, "rev-vdW-DF2": 8.1, "RPBE": null, "ωB97M-V": 7.5}, "spread_in_decades": 1.2}, {"celsius": 500, "log10_per_second": {"r²SCAN+rVV10": 9.2, "CCSD(T) on a cluster": 8.4, "HSE06-D3(BJ)": 9.0, "rev-vdW-DF2": 8.6, "RPBE": null, "ωB97M-V": 8.1}, "spread_in_decades": 1.1}]}, {"of": "Backwards from the path's end over the saddle.", "rates": [{"celsius": 300, "log10_per_second": {"r²SCAN+rVV10": -4.5, "CCSD(T) on a cluster": -6.5, "HSE06-D3(BJ)": -4.8, "rev-vdW-DF2": -2.8, "RPBE": -2.9, "ωB97M-V": -5.9}, "spread_in_decades": 3.7}, {"celsius": 400, "log10_per_second": {"r²SCAN+rVV10": -1.9, "CCSD(T) on a cluster": -3.6, "HSE06-D3(BJ)": -2.1, "rev-vdW-DF2": -0.5, "RPBE": -0.5, "ωB97M-V": -3.0}, "spread_in_decades": 3.1}, {"celsius": 500, "log10_per_second": {"r²SCAN+rVV10": 0.1, "CCSD(T) on a cluster": -1.4, "HSE06-D3(BJ)": -0.1, "rev-vdW-DF2": 1.3, "RPBE": 1.3, "ωB97M-V": -0.9}, "spread_in_decades": 2.7}]}]}, "states": {"about": "All of these are r²SCAN+rVV10's, unless a key names another method. An atom's number is its place in the cell, and a bonded neighbour is any atom within about 1.3 times the sum of the covalent radii, which at a saddle can be a mere contact. Energies count from the surface before the step, with any arriving gas far away. An imaginary wavenumber is from DFT's curvature along a direction that the optimiser's model gave, so its size is a lower limit. Stiff vibrations are the harmonic ones above 1300 cm⁻¹, of the atoms around the reacting bonds alone. Bader's charges are left out where their basins were doubtful, and on a slab with covalent bonds between like atoms, where their signs can mislead. Löwdin's are on another scale, and are too positive by the electrons that their orbitals miss, as their mean shows. A slab's gap and edges are those of the whole thin slab at its k-points, surface states and underside included, so they aren't the material's own. Those points omit Γ, so they can overstate even the slab's gap, and serve only to compare states. Where a molecule has no bound empty level, its LUMO is a state of its box. The dipole is the whole cell's, and is positive where its positive end is on top.", "in_order": [{"state": "the surface before the step", "is": "a minimum", "lengths_Å": {"Ge5–H89": 1.54}, "stiff_vibrations_per_cm": [2036], "bonded_neighbours_Å": {"Ge5": "H89 1.54, Ge18 2.44, Ge14 2.44, Ge17 2.44", "H89": "Ge5 1.54"}, "loewdin_charges_e": {"Ge5": 0.1, "H89": -0.02, "mean of all atoms": 0.03}, "gap_eV": {"r²SCAN+rVV10": 1.32, "HSE06-D3(BJ)": 1.65}, "band_edges_from_the_vacuum_eV": {"r²SCAN+rVV10": {"highest_filled": -4.62, "lowest_empty": -3.3}, "HSE06-D3(BJ)": {"highest_filled": -4.78, "lowest_empty": -3.13}}, "dipole_e_Å": 0.01}, {"state": "the arriving gas", "is": "a molecule of SiCl₂", "bonded_neighbours_Å": {"Si91": "Cl92 2.08, Cl93 2.08"}, "loewdin_charges_e": {"Si91": 0.6, "mean of all atoms": 0.06}, "homo_lumo_gap_eV": {"r²SCAN+rVV10": 3.3, "HSE06-D3(BJ)": 4.12}}, {"state": "the path's start", "is": "a minimum", "energy_eV": -0.52, "lengths_Å": {"Si91–Ge5": 3.41, "Si91–H89": 1.8, "Ge5–H89": 1.63}, "stiff_vibrations_per_cm": [1621], "bonded_neighbours_Å": {"Ge5": "H89 1.63, Ge18 2.43, Ge17 2.44, Ge14 2.44", "H89": "Ge5 1.63, Si91 1.80", "Si91": "H89 1.80, Cl92 2.11, Cl93 2.11"}, "loewdin_charges_e": {"Ge5": 0.19, "H89": -0.09, "Si91": 0.53, "mean of all atoms": 0.03}, "gap_eV": {"r²SCAN+rVV10": 1.28, "HSE06-D3(BJ)": 1.63}, "dipole_e_Å": -0.36}, {"state": "the saddle", "is": "a saddle", "energy_eV": -0.05, "lengths_Å": {"Si91–Ge5": 2.46, "Si91–H89": 1.65, "Ge5–H89": 1.92}, "angles_deg": {"H89–Ge5–Si91": 42, "Ge5–H89–Si91": 87}, "imaginary_wavenumber_per_cm": 348, "stiff_vibrations_per_cm": [1484], "bonded_neighbours_Å": {"Ge5": "H89 1.92, Ge18 2.44, Ge17 2.45, Ge14 2.48, Si91 2.46", "H89": "Si91 1.65, Ge5 1.92", "Si91": "H89 1.65, Cl92 2.08, Cl93 2.08, Ge5 2.46"}, "loewdin_charges_e": {"Ge5": 0.16, "H89": -0.03, "Si91": 0.5, "mean of all atoms": 0.03}, "gap_eV": {"r²SCAN+rVV10": 1.24, "HSE06-D3(BJ)": 1.6}, "dipole_e_Å": -0.39}, {"state": "the path's end", "is": "a minimum", "energy_eV": -2.11, "lengths_Å": {"Si91–Ge5": 2.39, "Si91–H89": 1.48, "Ge5–H89": 3.26}, "stiff_vibrations_per_cm": [2220], "bonded_neighbours_Å": {"Ge5": "Si91 2.39, Ge18 2.45, Ge14 2.45, Ge17 2.45", "H89": "Si91 1.48", "Si91": "H89 1.48, Cl92 2.06, Cl93 2.06, Ge5 2.39"}, "loewdin_charges_e": {"Ge5": -0.06, "H89": -0.08, "Si91": 0.81, "mean of all atoms": 0.03}, "gap_eV": {"r²SCAN+rVV10": 1.31, "HSE06-D3(BJ)": 1.65}, "dipole_e_Å": -0.15}]}, "structures": {"about": "Positions in Å of the reacting groups and the atoms that hold them, with the vacuum along +z. The slab is periodic in its plane, so two bonded atoms may be printed a cell apart. The minima and saddles are r²SCAN+rVV10's.", "the path's start": "Ge5 2.01 5.79 17.99; Ge14 2.01 3.43 17.38; Ge17 -0.02 6.94 17.30; Ge18 4.04 6.94 17.29; H89 2.02 6.04 19.60; Si91 2.01 5.93 21.39; Cl92 0.35 4.61 21.43; Cl93 3.62 4.56 21.44", "the saddle": "Ge5 2.02 5.85 18.03; Ge14 2.01 3.47 17.32; Ge17 -0.05 6.95 17.32; Ge18 4.08 6.96 17.32; H89 2.10 5.13 19.81; Si91 2.03 6.69 20.34; Cl92 0.37 6.35 21.55; Cl93 3.74 6.48 21.52", "the path's end": "Ge5 2.01 5.77 18.12; Ge14 2.01 3.46 17.31; Ge17 0.00 6.92 17.35; Ge18 4.02 6.93 17.34; H89 2.12 4.18 20.95; Si91 2.03 5.58 20.50; Cl92 0.32 6.37 21.32; Cl93 3.64 6.57 21.31"}, "run_times": ["relaxations with the learned potential PET-MAD and D3(BJ) (90 atoms): 14 s on 8 vCPUs (Intel Xeon).", "search for the step's paths with the learned potential PET-MAD and D3(BJ) (93 atoms): 2,401 s on 16 vCPUs (AMD EPYC).", "r²SCAN+rVV10 relaxation in our DFT code, with the learned potential PET-MAD choosing the steps, 3 runs (90 to 93 atoms): 101 to 198 s each on 16 vCPUs (Intel Xeon).", "r²SCAN+rVV10 single point in our DFT code, with a search for lower electronic states, 6 runs (90 to 93 atoms): 214 to 416 s each on 16 vCPUs (AMD EPYC, Intel Xeon).", "r²SCAN+rVV10 relaxation of a molecule in our DFT code, with the learned potential PET-MAD choosing the steps (3 atoms): 15 s on 8 vCPUs (AMD EPYC).", "r²SCAN+rVV10 single point of a molecule in our DFT code, with a search for lower electronic states (3 atoms): 24 s on 8 vCPUs (AMD EPYC).", "r²SCAN+rVV10 search for saddles and their ends in our DFT code, with the learned potential PET-MAD choosing the steps (93 atoms): 1,333 s on 16 vCPUs (AMD EPYC).", "rev-vdW-DF2 single point of a molecule in our DFT code, with a search for lower electronic states (3 atoms): 11 s on 8 vCPUs (AMD EPYC).", "RPBE single point of a molecule in our DFT code, with a search for lower electronic states (3 atoms): 6 s on 8 vCPUs (AMD EPYC).", "HSE06-D3(BJ) single point of a molecule in our DFT code, with a search for lower electronic states (3 atoms): 16 s on 8 vCPUs (AMD EPYC).", "ωB97M-V single point of a molecule in our DFT code, with a search for lower electronic states (3 atoms): 31 s on 8 vCPUs (AMD EPYC).", "rev-vdW-DF2 single point in our DFT code, with a search for lower electronic states (90 atoms): 219 s on 16 vCPUs (AMD EPYC 9755).", "RPBE single point in our DFT code, with a search for lower electronic states (90 atoms): 116 s on 16 vCPUs (Intel Xeon).", "HSE06-D3(BJ) single point in our DFT code, with a search for lower electronic states (90 atoms): 2,383 s on 16 vCPUs (Intel Xeon).", "ωB97M-V single point in our DFT code, with a search for lower electronic states (90 atoms): 4,509 s on 16 vCPUs (Intel Xeon 6975P-C).", "rev-vdW-DF2 single points on 3 structures in our DFT code, with a search for lower electronic states (93 atoms): 552 s on 16 vCPUs (Intel Xeon).", "RPBE single points on 3 structures in our DFT code, with a search for lower electronic states (93 atoms): 570 s on 16 vCPUs (Intel Xeon).", "HSE06-D3(BJ) single points on 3 structures in our DFT code, with a search for lower electronic states (93 atoms): 5,090 s on 16 vCPUs (Intel Xeon 6975P-C).", "ωB97M-V single points on 3 structures in our DFT code, with a search for lower electronic states (93 atoms): 32,861 s on 16 vCPUs (Intel Xeon).", "r²SCAN+rVV10 force constants by finite differences in our DFT code, 4 runs (90 to 93 atoms): 433 to 1,908 s each on 16 vCPUs (AMD EPYC, AMD EPYC 9755).", "r²SCAN+rVV10 force constants by finite differences in our DFT code (3 atoms): 42 s on 8 vCPUs (AMD EPYC).", "single points of a molecule or a capped cluster in HSE06-D3(BJ), ωB97M-V, r²SCAN+rVV10, in a triple-zeta basis, in our DFT code, 5 runs (3 to 17 atoms): 6 to 31 s each on 8 vCPUs (AMD EPYC, AMD EPYC 9755).", "CCSD(T) of a molecule or a capped cluster in a triple-zeta basis, with MP2 in a quadruple-zeta one, in our DFT code (14 atoms): 59 s on 16 vCPUs (Intel Xeon 6975P-C).", "CCSD(T) of a molecule or a capped cluster in a triple-zeta basis, with MP2 in a quadruple-zeta one, in our DFT code (3 atoms): 19 s on 8 vCPUs (Intel Xeon).", "CCSD(T) of a molecule or a capped cluster in a triple-zeta basis, with MP2 in a quadruple-zeta one, in our DFT code, 3 runs (17 atoms): 47 to 72 s each on 32 vCPUs (AMD EPYC)."]}